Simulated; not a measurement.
{"formula": "RbZnAuSe2", "space_group": "Cmme", "property": "electric field gradients and quadrupole couplings", "method": {"name": "r²SCAN+rVV10", "program": "dft", "known_error": "These runs use's own PAW data, which differ from the ground state's."}, "notes": ["The gradients are for atoms at rest. Vzz is the tensor's principal value of largest size. A coupling is the size of eQVzz/h, for the isotope's tabulated quadrupole moment Q (Stone, IAEA, INDC(NDS)-0833, 2021).", "Spin–orbit coupling is left out, which can move the gradients at and beside Au. In our tests it moved some heavy elements' by next to nothing, and Bi's in Bi₂Se₃ by over half.", "The remaining notes are on the crystal's structure and ground state.", "The gap in r²SCAN+rVV10 is typically 20 to 30% too narrow, by our tests."], "values": {"sites": {"Rb": {"Vzz_1e21_V_per_m2": 1.69, "asymmetry": 0.1, "isotope": "87Rb", "quadrupole_coupling_size_MHz": 5.44, "highest_NQR_line_MHz": 2.72}, "Zn": {"Vzz_1e21_V_per_m2": 1.7, "asymmetry": 0.23, "isotope": "67Zn", "quadrupole_coupling_size_MHz": 5.02, "highest_NQR_line_MHz": 1.49}, "Au": {"Vzz_1e21_V_per_m2": -44.5, "asymmetry": 0.65, "Vzz_axis": "towards a neighbouring Se", "isotope": "197Au", "quadrupole_coupling_size_MHz": 589, "highest_NQR_line_MHz": 315}, "Se": {"Vzz_1e21_V_per_m2": 11.5, "asymmetry": 0.37}}}, "structure": {"cell": {"a": 6.135, "b": 13.395, "c": 6.544}, "sites": [["Rb", "4g", 0, 0.25, 0.2673], ["Zn", "4a", 0.25, 0, 0], ["Au", "4d", 0, 0, 0.5], ["Se", "8m", 0, 0.1084, 0.7991]], "relaxed_in": "r²SCAN+rVV10", "starting_structure": "a calculated one, made by putting other elements into a structure from the Materials Project or the Crystallography Open Database and relaxing it with the learned potential PET-OMat"}, "ground_state": {"method": "r²SCAN+rVV10", "program": "dft", "energy_above_hull_meV_per_atom": 9, "magnetic_order": "none"}, "notes_on_the_results": {"notes": ["By Löwdin's projections in the DFT code, Au's d orbitals hold 9.74 electrons, and dxy + dx²−y² − (dxz + dyz)/2 − dz² is +0.20, with z along the axis of Vzz. These counts move charge from anions to cations, so they compare only between sites with like neighbours, and to about 0.03 electron. A positive imbalance makes Vzz more positive, but uneven p orbitals, which aren't counted, often outweigh it.", "The gradient at Au is less sure than the known error says. Those of linear gold(I) were 11 to 38% too small, and those of square-planar gold(III) up to 1.9 mm/s off, most of all where the measured one is near zero."]}, "run_times": {"this_property": ["r²SCAN+rVV10 single point with electric field gradients (10 atoms, 144 k-points): 23 s on 4 vCPUs (Intel Xeon).", "r²SCAN+rVV10 single point (10 atoms, 144 k-points): 33 s on 4 vCPUs (Intel Xeon).", "Together these used 3.7 vCPU-minutes."]}}